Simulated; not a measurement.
{"step": "CH3C(O)2CHC(CH3)O* → acac* + O*", "abbreviations": {"acac": "acetylacetonate, C5H7O2"}, "face": "Cu(111)", "about": "Part of a network of reactions for the thermal atomic layer deposition of Cu on itself. The slab was cut from the crystal at rev-vdW-DF2's lattice (a = 3.608 Å), and is 6.2 Å thick, with its lowest 50% of atoms held. In rev-vdW-DF2's tests of this slab with Cl, CO and an adatom, a finer k-mesh than the energies' moved an energy of adsorption by up to 0.02 eV (1.4%), a wider cell (where the site was the same) by 0.03 eV (2.2%), and more held layers by 0.04 eV (3.0%), where the percentages are of those energies' mean size.", "method": "Plane-wave PAW DFT in our DFT code. rev-vdW-DF2 made the structures and vibrations, from starts that learned potentials proposed, and r²SCAN+rVV10, optB88-vdW and RPBE are single points on those structures. optB88-vdW is close kin to rev-vdW-DF2, so their agreement shows little, and RPBE has no dispersion, so it binds large fragments too weakly. A star marks what is adsorbed. Each fragment is alone in its cell on a clean face, where a film that grows is crowded and rough. Energies are electronic, with no zero-point energy unless they say so. The slab is Cu64, with its lowest 32 atoms held, in a cell of 0.90 nm² by 25 Å, with a dipole correction. Its k-mesh is 2×2 shifted for structures and 4×4 shifted for energies, which are extrapolated from a Gaussian smearing of 0.2 eV. Each energy had a search for lower electronic states. rev-vdW-DF2's also tested for a magnet, and the other methods have spin only where it found one. Wavenumbers are with the slab held still, so by the reduced mass the stretch of a bond to one of its atoms is too low, by up to about half where that atom is much the lighter. Reactants and products are each at their lowest found, and apart, from runs that aren't among those timed here. Atoms count as bonded within 1.22 times the sum of their covalent radii plus 0.1 Å, and hollows of different stacking aren't told apart.", "search": "The learned potential PET-MAD began 18 scans and 40 guesses with the bonds half made, and refined the lowest, which it also tried at 24 other places. Another learned potential climbed from 32 copies of the lowest tops. DFT tried 4 of the lowest paths, and a lower one may exist. Moves between sites and conformers are taken to be faster than the step. One calculator jumped between all these structures, which is the likely cause of any warning on its trajectory's energy.", "known_errors": ["Against 15 barriers of small molecules on Ru, Rh, Ir and NiAl, derived from measurements (three are those of functionals that match molecular beams, one of them RPBE), the mean absolute error was 0.41 eV (46% of the mean size) in rev-vdW-DF2, 0.50 (55%) in r²SCAN+rVV10, 0.35 (39%) in optB88-vdW and 0.16 (18%) in RPBE. On average rev-vdW-DF2 put the 7 from the gas 0.56 eV (77%) too low, the 5 splittings on the surface 0.29 eV (31%) too low and the 3 recombinations 0.28 eV (22%) too high. In rev-vdW-DF2, 29 differences between them of over 0.2 eV (0.87 on average) were 58% off, and 86% had the right sign. So rev-vdW-DF2 missed our pass mark (0.2 eV and 25%, with differences under 50% off and 85% right in sign). RPBE met it. Trends between faces are barely tested. No measured case had a halogen, a precursor or a large ligand, or was on Mo or a silicide.", "A random 162 steps were searched again on PET-MAD alone, about three times as hard and from another seed. In rev-vdW-DF2 its top was over 0.1 eV lower (about 14% of a typical barrier) in 24, and that much higher in 11. Only 10 of the lower ones were converged saddles that lead to the products, and those were at most 0.5 eV lower.", "As a test of the program alone, VASP made r²SCAN+rVV10 single points on the same structures for 1099 steps of smaller fragments without spin. Its barriers differed from our DFT code's by a mean 0.004 eV (0.6% of their mean size), and by at most 0.03."], "outcome": "The top is a saddle that was converged on DFT's forces, with a negative curvature along its mode. DFT relaxations from its two sides gave the structures before and after it. Those could stop at 0.05 eV/Å, so either may be a shelf and no true minimum.", "top_above_the_reactants_eV": {"rev-vdW-DF2": 0.26, "r²SCAN+rVV10": 0.32, "optB88-vdW": 0.23, "RPBE": 0.21, "range": "0.11 eV, 43% of their mean size (0.09 eV without RPBE)"}, "reaction_energy_eV": {"rev-vdW-DF2": -0.29, "r²SCAN+rVV10": -0.26, "optB88-vdW": -0.33, "RPBE": -0.62, "range": "0.36 eV, 96% of their mean size (0.07 eV without RPBE)", "signs": "agree"}, "rates": {"about": "By transition-state theory, at kT/h over the highest in free energy of the top and the two sides, with no tunnelling, diffusion or count of equivalent paths. Where two fragments meet, a constant is per site, and is to be multiplied by both coverages. The adsorbate's atoms vibrate harmonically on a rigid slab, with imaginary modes and those under 50 cm⁻¹ raised to that, which understates the entropy of what is loosely bound.", "°C": [200, 300, 400], "forward": {"rev-vdW-DF2_zero_point_change_to_the_top_eV": -0.04, "rev-vdW-DF2_prefactor_over_the_top_at_300_°C_per_s": "1.7e+13", "log10_rate_constant_per_s": {"rev-vdW-DF2": [10.8, 11.3, 11.6], "r²SCAN+rVV10": [10.2, 10.8, 11.2], "optB88-vdW": [11.1, 11.5, 11.8], "RPBE": [11.4, 11.8, 12.0], "range": [1.2, 1.0, 0.8], "range_without_RPBE": [0.9, 0.7, 0.6]}}, "backward": {"rev-vdW-DF2_zero_point_change_to_the_top_eV": -0.02, "rev-vdW-DF2_prefactor_over_the_top_at_300_°C_per_s": "4.1e+11", "log10_rate_constant_per_s": {"rev-vdW-DF2": [5.9, 6.9, 7.6], "r²SCAN+rVV10": [5.6, 6.6, 7.4], "optB88-vdW": [5.8, 6.8, 7.5], "RPBE": [3.0, 4.5, 5.6], "range": [2.9, 2.4, 2.0], "range_without_RPBE": [0.3, 0.3, 0.2]}}}, "in_rev-vdW-DF2": {"apart": {"CH3C(O)2CHC(CH3)O*": "O to 3 Cu; O to 2 Cu (×2)", "acac*": "O to 2 Cu (×2)", "O*": "O to 3 Cu"}, "along_the_path": {"before": {"eV_against_the_top_on_the_structures_mesh": -0.22, "parting_C9–O15_Å": 1.45, "bonded": "O to 3 Cu; O to 2 Cu (×2)"}, "top": {"eV_against_the_top_on_the_structures_mesh": 0.0, "parting_C9–O15_Å": 1.76, "bonded": "O to 2 Cu (×2); O to 3 Cu"}, "after": {"eV_against_the_top_on_the_structures_mesh": -0.7, "parting_C9–O15_Å": 3.3, "bonded": "O to 2 Cu (×2); O to 3 Cu"}}, "at_the_top": {"bonds_to_the_slab_Å": {"O6–Cu(s)": [2.01, 2.09], "O14–Cu(s)": [1.95, 2.23], "O15–Cu(s)": [1.94, 1.96, 2.12]}, "own_bonds_Å": {"C1–C5": 1.5, "C5–O6": 1.34, "C5–C7": 1.36, "C7–C9": 1.47, "C9–C10": 1.51, "C9–O14": 1.34, "C9–O15": 1.76}, "bader_charge_e": -1.67, "bader_charges_e": {"C1": 0.03, "C5": 0.57, "O6": -1.13, "C7": -0.02, "C9": 0.82, "C10": 0.04, "O14": -1.12, "O15": -0.95}, "work_function_eV": {"clean": 5.02, "with_it": 4.52}, "d_band_centre_of_the_bonded_atoms_when_clean_eV": -2.44, "largest_move_of_a_slab_atom_Å": 0.24, "wavenumbers_cm-1": "364i 51 67 83 119 164 185 206 223 231 268 308 360 380 424 461 493 529 597 647 764 872 888 967 1002 1005 1014 1102 1184 1249 1321 1343 1349 1412 1418 1421 1425 1556 2910 2940 2972 3006 3033 3037 3088", "structure_Å": "C1 0.00 0.00 3.46; H2 -0.33 -1.00 3.78; H3 0.88 -0.15 2.81; H4 0.30 0.58 4.34; C5 -1.10 0.67 2.69; O6 -1.50 -0.03 1.61; C7 -1.61 1.88 3.06; H8 -1.15 2.36 3.93; C9 -2.71 2.62 2.43; C10 -3.39 3.64 3.32; H11 -4.10 4.24 2.72; H12 -3.95 3.12 4.10; H13 -2.65 4.31 3.78; O14 -3.56 1.89 1.69; O15 -1.91 3.69 1.29; Cu(s) -3.05 0.28 0.24; Cu(s) -0.36 0.23 -0.03; Cu(s) -4.37 2.51 0.03; Cu(s) -3.04 4.70 0.06; Cu(s) -1.63 2.42 -0.15; Cu(s) -0.42 4.67 0.15"}}, "run_times": ["a search for a fragment's poses with the learned potential PET-MAD (79 atoms): 639 s on 16 vCPUs (AMD EPYC).", "a search for a step's saddles with the learned potential PET-MAD (79 atoms): 441 s on 16 vCPUs (AMD EPYC).", "rev-vdW-DF2 search for a saddle and its ends in our DFT code, with the learned potential PET-MAD choosing the steps, 2 runs (79 atoms): 667 to 750 s each on 16 vCPUs (AMD EPYC, Intel Xeon).", "rev-vdW-DF2 relaxation of a slab in our DFT code (64 atoms): 33 s on 16 vCPUs (AMD EPYC).", "rev-vdW-DF2 single point on a slab in our DFT code, with a search for lower electronic states, 3 runs (64 to 79 atoms): 22 to 346 s each on 16 vCPUs (AMD EPYC).", "r²SCAN+rVV10 single point on a slab in our DFT code, with a search for lower electronic states, 2 runs (64 to 79 atoms): 210 to 231 s each on 16 vCPUs (AMD EPYC).", "optB88-vdW single point on a slab in our DFT code, with a search for lower electronic states, 2 runs (64 to 79 atoms): 73 to 225 s each on 16 vCPUs (Intel Xeon).", "RPBE single point on a slab in our DFT code, with a search for lower electronic states, 2 runs (64 to 79 atoms): 50 to 54 s each on 16 vCPUs (AMD EPYC).", "searches for saddles and their ends with a learned potential, and not DFT (79 atoms): 21 s on one shared H100.", "rev-vdW-DF2 force constants of an adsorbate by finite differences in our DFT code, 3 runs (79 atoms): 417 to 1,447 s each on 16 vCPUs (AMD EPYC, Intel Xeon)."]}